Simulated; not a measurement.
{"formula": "MgS", "space_group": "Fm-3m", "property": "surface energy and band edges", "of": {"face": "(2 1 0)", "termination": "MgS, with MgS at 1.16 Å beneath it as cut"}, "method": {"name": "r²SCAN on a slab, with HSE06 for the band edges that are marked so", "program": "dft", "known_error": "In our tests on ten faces, ionisation energies were on average 0.4 eV off in HSE06 and 0.8 in r²SCAN, and up to 1.1 and 1.7 too low (MgO), and seven faces' affinities 0.3 and 0.4 eV off on average, and up to 0.9 and 1.2; the surface energy is untested."}, "notes": ["The cut breaks 19.8 Mg–S (2.60 Å) bonds per nm², for the two new faces together.", "The slab is bare and stoichiometric. A learned potential (PET-OMat) chose its cut and starting positions, from which r²SCAN relaxed it, with its middle held. A reconstruction may have been missed.", "The remaining notes are on the crystal's structure and ground state.", "The gap in r²SCAN is typically 20 to 30% too narrow, by our tests."], "caution": "The crystal's structure or ground state is in some doubt; see the notes after the results.", "values": {"surface_energy_J_per_m2": 0.77, "ionisation_energy_eV": 5.74, "electron_affinity_eV": 2.28, "ionisation_energy_hse06_eV": 6.07, "electron_affinity_hse06_eV": 2.27, "gap_at_face_eV": 3.46, "tensile_surface_stress_averaged_over_directions_N_per_m": 0.8, "outer_atoms_move_out_from_slab_middle_A": {"Mg": -0.23, "S": 0.08}}, "structure": {"cell": {"a": 5.204}, "sites": [["Mg", "4a", 0, 0, 0], ["S", "4b", 0.5, 0.5, 0.5]], "relaxed_in": "r²SCAN", "starting_structure": "a measured one from the Crystallography Open Database", "slab": {"atoms": 36, "thickness_A": 20.9, "surface_cell": {"a": 5.2, "b": 6.37, "gamma": 114.1}}}, "ground_state": {"method": "r²SCAN", "program": "dft", "energy_above_hull_meV_per_atom": 0, "magnetic_order": "none"}, "notes_on_the_results": {"notes": ["Another cut of this face gives 0.81 J/m².", "The remaining notes are on the crystal's structure and ground state.", "Learned potentials relaxed some other structures of this formula and put them higher, and DFT didn't calculate them, so one may still be lower."]}, "run_times": {"this_property": ["The learned potential PET-OMat, screening and relaxations of candidate slabs, 3 runs (at most 128 atoms): from 19 s (1 face) to 50 s (7 faces) on 16 vCPUs, summing to 1.7 min.", "r²SCAN relaxation in a fixed cell, 3 runs (cell with vacuum): from 8 s (12 atoms, 25 k-points, 4 steps) to 18 s (16 atoms, 20 k-points, 3 steps) on 4 vCPUs (AMD EPYC), summing to 36 s.", "r²SCAN relaxation in a fixed cell, 7 runs (cell with vacuum): from 21 s (26 atoms, 16 k-points, 4 steps) to 4.0 min (72 atoms, 8 k-points, 4 steps) on 16 vCPUs, summing to 8.1 min.", "r²SCAN single point, 15 runs: from 1 s (2 atoms, 360 k-points) to 23 s (32 atoms, 6 k-points, cell with vacuum) on 4 vCPUs (AMD EPYC), summing to 1.9 min.", "r²SCAN single point, 5 runs (cell with vacuum): from 10 s (36 atoms, 16 k-points) to 39 s (72 atoms, 8 k-points) on 16 vCPUs, summing to 1.9 min.", "r²SCAN single point with band energies, 3 runs: from 1 s (2 atoms, 5×5×5 k-mesh, bands at 1 k-point) to 10 s (16 atoms, 36 k-points, bands at 23 k-points, cell with vacuum) on 4 vCPUs (AMD EPYC), summing to 12 s.", "r²SCAN single point with band energies, 4 runs (cell with vacuum): from 17 s (22 atoms, 24 k-points, bands at 33 k-points) to 3.2 min (72 atoms, 8 k-points, bands at 18 k-points) on 16 vCPUs, summing to 4.7 min.", "HSE06 single point with band energies (2 atoms, 5×5×5 k-mesh, bands at 3 k-points): 8 s on 16 vCPUs (Intel Xeon).", "HSE06 single point, 5 runs (cell with vacuum): from 19 s (12 atoms, 16 k-points) to 16 min (52 atoms, 6 k-points) on 16 vCPUs, summing to 23 min.", "Together these used 11 vCPU-hours.", "These runs were for 5 cuts of its faces together."]}}